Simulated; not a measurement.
{"formula": "LiAgPuF6", "space_group": "P-31c", "property": "effective masses", "method": {"name": "r²SCAN without spin–orbit coupling or phonons, as the bare bands' conductivity masses, averaged over each edge's carriers at 300 K", "program": "The DFT code and BoltzTraP2 26.3.1"}, "notes": ["A carrier's mass is the harmonic mean over directions.", "The distance to the next band is the least at one k-point, among the states within 0.1 eV of the edge.", "The masses are averaged over magnetic domains.", "A density-of-states mass is that of one band with both spins which would hold as many carriers.", "The moments are held in their order, which a real crystal may have lost at 300 K. Another order, even of nearly the same energy, can halve or double a heavy mass.", "Values are capped at 50 mₑ. A heavier mass is only rough, and the interpolation's noise can make it far too light.", "In reality an actinide's 5f bands are much changed by spin–orbit coupling and by correlation, which are left out, so the figures for any edge that is made of them are only a rough guide.", "Coordinates of k are in the reciprocal axes of the conventional cell.", "The remaining notes are on the crystal's structure and ground state.", "A partly filled 5f shell has several states in r²SCAN, and a calculation can end in one that is up to 0.1 eV per atom above the lowest, with another gap and another ranking of the magnetic orders.", "r²SCAN puts the filled 5f levels of plutonium too high and the empty ones too low, so the real gap may be much wider than r²SCAN's, as it was by 1.5 to 2 eV in our tests of three dioxides.", "r²SCAN can choose the wrong magnetic order, or give one to a crystal that really has none."], "caution": "Some of these results are doubtful; see the notes after them.", "structure": {"cell": {"a": 5.602, "c": 9.837}, "sites": [["Li", "2c", "1/3", "2/3", 0.25], ["Ag", "2b", 0, 0, 0], ["Pu", "2d", "2/3", "1/3", 0.25], ["F", "12i", 0.0174, 0.3706, 0.1385]], "relaxed_in": "r²SCAN", "starting_structure": "a calculated one from the Alexandria database"}, "values": {"electron_mass_mₑ": "over 50", "electron_masses_by_direction_mₑ": {"in the ab plane": "over 50", "along c": "over 50"}, "electron_density_of_states_mass_mₑ": 19, "effective_density_of_conduction_states_at_300_K_per_cm3": 2.2e+21, "conduction_bottom_at": "Γ", "distance_to_the_next_conduction_band_of_its_spin_eV": 0.0, "distance_to_the_conduction_bottom_of_the_other_spin_eV": 0.99, "hole_mass_mₑ": 15, "hole_masses_by_direction_mₑ": {"in the ab plane": 21, "along c": 9.7}, "hole_density_of_states_mass_mₑ": 11, "effective_density_of_valence_states_at_300_K_per_cm3": 9.4e+20, "valence_top_at": "near k = (0.58, −0.16, 0.02)", "distance_to_the_next_valence_band_of_its_spin_eV": 0.0, "distance_to_the_valence_top_of_the_other_spin_eV": 0.12}, "ground_state": {"method": "r²SCAN", "program": "dft", "energy_above_hull_meV_per_atom": 85, "magnetic_order": "ferromagnetic", "kind_of_order_is_decided_in_this_method": false}, "notes_on_the_results": {"notes": ["Electrons, whose edge lies at Γ: 95 mₑ in the ab plane and 150 along c, with a harmonic mean of 110. Their density-of-states mass, that of one band with both spins which would hold as many carriers as all their valleys do, is 19.4 mₑ. At the edge's own wavevector, the next band of its spin lies 0.04 eV higher. Among the states within 0.1 eV of the edge, that vertical distance falls to zero. The other spin's edge lies about 0.99 eV higher.", "HSE06 puts the conduction bottom at M, so the electrons' masses may differ from these.", "HSE06 puts the valence top at M, so the holes' masses may differ from these.", "The gap of these bands, 1.23 eV, is well under HSE06's, 3.09, so their edges may be other states than the real ones, or have other shapes.", "A check of the slopes at some points suggests that the interpolation makes the holes about 8% too heavy.", "The remaining notes are on the crystal's structure and ground state.", "The ground state's moments on plutonium are the spins alone, without the orbital moments that spin–orbit coupling brings. The real moments on plutonium, and their order, may be quite different, or they may vanish.", "The magnetic order is undecided, since the lowest states are too close to rank with confidence.", "The gap depends on the order: in r²SCAN and on the same k-points, another state, with opposed spins and no net moment, has a gap that is 0.09 eV wider.", "A distortion to a lower symmetry strains the crystal by up to 1.6% and shifts atoms by up to 0.05 Å, which is averaged out in the structure that is given."], "on_the_method": {"known_error": "We have no test on magnets or on bands as narrow as its electrons' and holes', whose masses depend strongly on the functional, and whose real carriers often hop as small polarons."}}, "run_times": {"this_property": ["r²SCAN single point with band energies, 6 runs (18 atoms, 160 k-points, spin-polarised): from 68 s (bands at 1 k-point) to 3.1 min (bands at 299 k-points) on 16 vCPUs (Intel Xeon), summing to 11 min.", "BoltzTraP2, band interpolation and Boltzmann transport (18 atoms, 16 bands, 451 irreducible k-points): 11 s on 4 vCPUs (AMD EPYC).", "Together these used 2.9 vCPU-hours."]}}